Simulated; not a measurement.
{"formula": "Cs2Sc2NpTe6", "space_group": "C2/m", "property": "relaxed structure and formation energy", "method": {"name": "r²SCAN+rVV10", "program": "dft", "known_error": "On compounds of Pa to Cm in our tests, with or without rVV10, it missed over 50 measured formation enthalpies by 0.07 to 0.08 eV per atom and 147 volumes by 2.2% on average. Its competing phases and elements may have used any of our builds."}, "notes": ["A learned potential took the relaxation's first steps, and DFT finished it. No distortion of lower symmetry was looked for, except any that an order of spins or orbitals brings, so the crystal may be unstable against one.", "The values with spin–orbit coupling rest on a further run, with no atom moved and the spins started along c. All the others leave it out. With Pa to Cm we haven't tested the coupling's effect on the formation energy against measurement, and it can differ much between functionals and between programs.", "In our tests the cohesive energies of 22 transition metals missed by 0.4 eV per atom on average, and a compound carries its elements' errors in proportion.", "In our tests the cohesive energies of Th to Cm missed by up to 1 eV per atom.", "A label such as Te1 counts that element's sites, in the structure's order.", "The formation energy is relative to bcc Cs, hcp Sc (ferromagnetic in r²SCAN+rVV10, unlike the real metal; the moments lower that metal by about 40 meV per Sc atom), α-Np and trigonal Te.", "Our list of phases has no other structure of this formula, so none was compared.", "A partly filled 5f shell has several states in r²SCAN, and a calculation can end in one that is up to 0.1 eV per atom above the lowest, with another gap and another ranking of the magnetic orders.", "The moments on neptunium are the spins alone, without the orbital moment, which opposes the spin and is usually as large or larger. The real moments on neptunium, and their order, may be quite different, or they may vanish.", "Neptunium has no stable isotope, so this crystal is radioactive.", "Its gap is called direct or indirect in the zone of the magnetic cell, which is twice as large as the crystal's primitive cell and folds its bands.", "With moments on an open 5f shell, the gap in r²SCAN+rVV10 was typically one to two thirds of HSE06's in our tests, both without spin–orbit coupling, which may narrow them.", "With spin–orbit coupling a gap in r²SCAN+rVV10 is usually too narrow, so it needn't be nearer the real one than the gap without.", "r²SCAN+rVV10 can choose the wrong magnetic order, or give one to a crystal that really has none."], "caution": "Some of these results are doubtful; see the notes after them.", "structure": {"cell": {"a": 7.393, "b": 12.86, "c": 9.371, "beta": 104.96}, "sites": [["Cs", "4g", 0, 0.1638, 0], ["Sc", "4h", 0, 0.3324, 0.5], ["Np", "2c", 0, 0, 0.5], ["Te", "4i", 0.2857, 0, 0.3153], ["Te", "8j", 0.2334, 0.1703, 0.6849]], "relaxed_in": "r²SCAN+rVV10", "before_relaxation": {"source": "a calculated one from the Alexandria database", "space_group": "C2/m", "cell": {"a": 7.451, "b": 12.969, "c": 9.482, "beta": 105}, "sites": [["Cs", "4g", 0, 0.1645, 0], ["Sc", "4h", 0, 0.3325, 0.5], ["Np", "2c", 0, 0, 0.5], ["Te", "4i", 0.285, 0, 0.3175], ["Te", "8j", 0.2324, 0.1704, 0.6828]]}}, "values": {"formation_energy_eV_per_atom": -1.388, "energy_above_hull_meV_per_atom": 26, "cohesive_energy_eV_per_atom": 4.11, "band_gap_eV": 0.9, "gap_is_direct": false, "least_direct_gap_eV": 1.09, "density_g_per_cm3": 5.24, "volume_Å3_per_atom": 39.12, "magnetic_order": "antiferromagnetic", "kind_of_order_is_decided_in_this_method": true, "net_moment_μB_per_formula_unit": 0.0, "formation_energy_with_spin_orbit_eV_per_atom": -1.38, "band_gap_with_spin_orbit_eV": 0.73, "dimensions_of_bonding": 3, "is_polar": false, "nearest_neighbours_Å": {"Sc–Te": 2.94, "Np–Te": 3.04, "Cs–Te": 3.76}, "neighbours": {"Cs": "6 Te (2 at 3.76, 2 at 3.79 and 2 at 3.80 Å)", "Sc": "6 Te (2 at 2.94 and 4 at 2.96 Å) [ScTe₆ octahedron]", "Np": "6 Te (4 at 3.04 and 2 at 3.06 Å) [NpTe₆ octahedron]", "Te1": "2 Sc at 2.96 Å, 1 Np at 3.06 Å and 2 Cs at 3.80 Å", "Te2": "2 Sc at 2.94 and 2.96 Å, 1 Np at 3.04 Å and 2 Cs at 3.76 and 3.79 Å"}, "lowest_mixture_of_other_formulas": [{"formula": "CsScTe2", "space_group": "P6_3/mmc", "share_of_atoms": 0.364, "formation_energy_eV_per_atom": -1.485, "structure_is_from": "Alexandria"}, {"formula": "CsSc3Te5", "space_group": "Pnma", "share_of_atoms": 0.273, "formation_energy_eV_per_atom": -1.49, "structure_is_by_analogy": true}, {"formula": "CsNpTe2", "space_group": "P6_3/mmc", "share_of_atoms": 0.242, "formation_energy_eV_per_atom": -1.447, "structure_is_from": "Alexandria"}, {"formula": "NpTe3", "space_group": "Cmcm", "share_of_atoms": 0.121, "formation_energy_eV_per_atom": -0.961, "structure_is_from": "the Materials Project"}], "energy_above_that_mixture_meV_per_atom": 26}, "notes_on_the_results": {"notes": ["The hull is built from a list of measured and predicted phases of these elements, in the same method. Most of those were relaxed by a learned potential and then loosely by DFT, which in a few left the potential's cell as it was. Where a further search of such a phase's structure and magnetic order ended lower and lowers the hull, that result counts.", "Through its 6 Te, Sc shares edges with 3 Sc and 3 Np. Through its 6 Te, Np shares edges with 6 Sc. That count leaves out Cs.", "Its band edges weren't searched for again with spin–orbit coupling, so its gap with that may be too wide."]}, "run_times": {"relaxation_and_ground_state": ["The learned potential PET-OMat, first guess at the structure, which DFT may not use (11 atoms): 8 s on 4 vCPUs (Intel Xeon).", "r²SCAN+rVV10 single point (11 atoms, 3×3×3 k-mesh, spin-polarised): 2.8 min on 4 vCPUs (Intel Xeon).", "r²SCAN+rVV10 single point, 11 runs (spin-polarised): from 31 s (11 atoms, 48 k-points, light settings) to 2.3 min (22 atoms, 24 k-points, light settings) on 16 vCPUs, summing to 15 min.", "r²SCAN+rVV10 relaxation, 4 runs (spin-polarised): from 3.3 min (11 atoms, 100 k-points, 2 steps) to 16 min (22 atoms, 24 k-points, 7 steps) on 16 vCPUs, summing to 29 min.", "r²SCAN+rVV10 single point with band energies, 2 runs (22 atoms, 60 k-points, spin-polarised): 22 min (bands at 51 k-points) and 31 min (bands at 113 k-points) on 32 vCPUs (Intel Xeon).", "r²SCAN+rVV10 single point with band energies (22 atoms, 18 k-points, bands at 12 k-points, spin-polarised): 17 min on 16 vCPUs (Intel Xeon).", "r²SCAN+rVV10+SOC single point with band energies (22 atoms, 18 k-points, bands at 12 k-points): 26 min on 16 vCPUs (Intel Xeon).", "Together these used 52 vCPU-hours."]}}